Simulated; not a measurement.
{"formula": "ScOF", "space_group": "P2_1/c", "property": "infrared spectrum", "method": {"name": "r²SCAN, from the harmonic vibrations at Γ and the Born charges", "program": "dft", "known_error": "In our tests of r²SCAN on 200 measured infrared and Raman lines of 41 crystals, half of the frequencies were within 1.6% and nine in ten within 7%, soft ones worst, but no intensity was compared with a measurement."}, "notes": ["By symmetry, the optical modes are 9Ag + 9Bg, seen in Raman spectra alone; and 8Au + 7Bu, seen in infrared spectra alone.", "The lines are at their harmonic, transverse frequencies. Stability away from Γ wasn't calculated. Only some are described one by one, mostly the strongest. Intensities are areas, averaged over directions and for a mole of the formula as it's written. A relative one has the largest as 100, and is null where symmetry forbids the line. Brackets give the direction of the field that is absorbed. Only the main shares of the kinetic energy are given. A line with no motion named may still stretch bonds.", "The remaining notes are on the crystal's structure and ground state.", "The gap in r²SCAN is typically 20 to 30% too narrow, by our tests."], "caution": "Some of these results are doubtful; see the notes after them.", "structure": {"cell": {"a": 5.167, "b": 5.146, "c": 5.237, "beta": 99.78}, "sites": [["Sc", "4e", 0.1919, 0.0274, 0.2876], ["O", "4e", 0.0441, 0.7462, 0.5124], ["F", "4e", 0.4424, 0.1725, 0.6597]], "relaxed_in": "r²SCAN", "starting_structure": "a calculated one from the Materials Project"}, "values": {"infrared_active_lines": 15, "strongest_line_cm-1": 391, "its_intensity_km_per_mol": 726, "total_intensity_km_per_mol": 2249, "highest_polar_longitudinal_frequency_cm-1": 733, "lines": [{"frequency_cm-1": 88, "symmetry": "Ag", "relative_intensity": null, "raman_active": true, "kinetic_energy": "F 99%"}, {"frequency_cm-1": 158, "symmetry": "Bu (⊥ b)", "relative_intensity": 6, "raman_active": false, "kinetic_energy": "F 76%"}, {"frequency_cm-1": 266, "symmetry": "Bu (⊥ b)", "relative_intensity": 12, "raman_active": false, "kinetic_energy": "F 90%", "motion": "stretches Sc–F"}, {"frequency_cm-1": 312, "symmetry": "Bu (⊥ b)", "relative_intensity": 7, "raman_active": false, "kinetic_energy": "O 94%", "motion": "stretches Sc–O"}, {"frequency_cm-1": 379, "symmetry": "Bu (⊥ b)", "relative_intensity": 56, "raman_active": false, "kinetic_energy": "F 51%, Sc 42%", "motion": "stretches Sc–F"}, {"frequency_cm-1": 391, "symmetry": "Au (∥ b)", "relative_intensity": 100, "raman_active": false, "kinetic_energy": "O 58%, Sc 29%", "motion": "stretches Sc–O"}, {"frequency_cm-1": 413, "symmetry": "Bu (⊥ b)", "relative_intensity": 81, "raman_active": false, "kinetic_energy": "O 63%, Sc 27%", "motion": "stretches Sc–O"}, {"frequency_cm-1": 461, "symmetry": "Bu (⊥ b)", "relative_intensity": 17, "raman_active": false, "kinetic_energy": "Sc 84%"}, {"frequency_cm-1": 562, "symmetry": "Bu (⊥ b)", "relative_intensity": 8, "raman_active": false, "kinetic_energy": "O 74%, F 20%", "motion": "stretches Sc–O"}, {"frequency_cm-1": 677, "symmetry": "Bg", "relative_intensity": null, "raman_active": true, "kinetic_energy": "O 97%", "motion": "stretches Sc–O"}], "all_absorbing_lines_cm-1": [158, 174, 241, 266, 271, 303, 312, 321, 379, 391, 413, 433, 461, 562, 675], "their_relative_intensities": [6, 6, 2, 12, 4, 2, 7, 1, 56, 100, 81, 5, 17, 8, 4]}, "ground_state": {"method": "r²SCAN", "program": "dft", "energy_above_hull_meV_per_atom": 0, "magnetic_order": "none"}, "notes_on_the_results": {"notes": ["The second strongest line, at 413 cm⁻¹, is 81% as strong as the strongest, so a small error could make them change places.", "The Born charges, as means over directions and each element's atoms, are 3.66 for Sc, −2.31 for O and −1.35 for F.", "The remaining notes are on the crystal's structure and ground state.", "Learned potentials relaxed some other structures of this formula and put them higher, and DFT didn't calculate them, so one may still be lower."]}, "run_times": {"this_property": ["r²SCAN DFPT Γ-point phonons, permittivity and Born charges with their ground state (12 atoms, 72 k-points): 74 s on 16 vCPUs (AMD EPYC)."]}}